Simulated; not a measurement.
{"formula": "Pt2CuGe", "space_group": "Fmmm", "property": "relaxed structure and formation energy", "method": {"name": "r²SCAN", "program": "our DFT code", "known_error": "On alloys and other crystals with few anions or none in our tests, it missed measured formation enthalpies by 0.05 eV per atom and volumes by 1.5% on average. Its competing phases and elements may have used any of our builds. Put on one zero, their energies agreed within 0.13 meV per atom in nine of ten, but about one magnetic run in fifty ended in another state."}, "notes": ["The values with spin–orbit coupling rest on a further run, with no atom moved. All the others leave it out. In our tests on six compounds, our DFT code and VASP differed by 0.01 eV per atom on average in the coupling's effect on the formation energy.", "The hull is built from a list of measured and predicted phases of these elements, in the same method. Most of those were relaxed by a learned potential and then loosely by DFT, which in a few left the potential's cell as it was.", "In our tests the cohesive energies of 22 transition metals missed by 0.4 eV per atom on average, and a compound carries its elements' errors in proportion.", "The states at the Fermi level are averaged over about 0.1 eV.", "A label such as Pt1 counts that element's sites, in the structure's order.", "The formation energy is relative to fcc Pt, fcc Cu and diamond Ge."], "values": {"formation_energy_eV_per_atom": -0.27, "energy_above_hull_meV_per_atom": 78, "cohesive_energy_eV_per_atom": 5.05, "band_gap_eV": 0.0, "states_at_fermi_level_per_eV_per_atom": 0.26, "unenhanced_sommerfeld_coefficient_mJ_per_K2_per_mol_of_atoms": 0.62, "density_g_per_cm3": 15.34, "volume_Å3_per_atom": 14.25, "magnetic_order": "none", "formation_energy_with_spin_orbit_eV_per_atom": -0.242, "band_gap_with_spin_orbit_eV": 0.0, "states_at_fermi_level_with_spin_orbit_per_eV_per_atom": 0.27, "dimensions_of_bonding": 3, "is_polar": false, "nearest_neighbours_Å": {"Cu–Ge": 2.52, "Pt–Ge": 2.54}, "neighbours": {"Pt1": "4 Ge at 2.66 Å, 4 Cu at 2.75 Å and 4 Pt at 2.81 Å [distorted cuboctahedron]", "Pt2": "4 Ge (2 at 2.54 and 2 at 2.95 Å), 4 Cu (2 at 2.68 and 2 at 2.73 Å) and 5 Pt (4 at 2.81 and 1 at 2.96 Å)", "Cu": "4 Ge (2 at 2.52 and 2 at 3.08 Å) and 8 Pt (2 at 2.68, 2 at 2.73 and 4 at 2.75 Å)", "Ge": "4 Cu (2 at 2.52 and 2 at 3.08 Å) and 8 Pt (2 at 2.54, 4 at 2.66 and 2 at 2.95 Å) [distorted cuboctahedron]"}, "shortest_distances_of_other_pairs_Å": {"Cu–Cu": 3.11, "Ge–Ge": 3.67}, "lowest_mixture_of_other_formulas": [{"formula": "Pt2Ge", "space_group": "I4/mmm", "share_of_atoms": 0.5, "formation_energy_eV_per_atom": -0.428, "structure_is_by_analogy": true}, {"formula": "PtCu3", "space_group": "Pm-3m", "share_of_atoms": 0.333, "formation_energy_eV_per_atom": -0.158, "structure_is_from": "the Materials Project"}, {"formula": "PtGe", "space_group": "Pnma", "share_of_atoms": 0.167, "formation_energy_eV_per_atom": -0.471, "structure_is_from": "the Materials Project"}], "energy_above_that_mixture_meV_per_atom": 75}, "structure": {"cell": {"a": 7.328, "b": 7.695, "c": 8.084}, "sites": [["Pt", "8f", 0.25, 0.25, 0.25], ["Pt", "8g", 0.2018, 0, 0], ["Cu", "8h", 0, 0.2982, 0], ["Ge", "8i", 0, 0, 0.2549]], "relaxed_in": "r²SCAN", "before_relaxation": {"source": "a calculated one from the Alexandria database", "space_group": "C2/m", "cell": {"a": 7.496, "b": 7.609, "c": 5.445, "beta": 130.59}, "sites": [["Pt", "4g", 0, 0.2433, 0], ["Pt", "4i", 0.3023, 0, 0.5063], ["Cu", "4h", 0, 0.1974, 0.5], ["Ge", "4i", 0.2572, 0, 0.9987]]}}, "notes_on_the_results": {"notes": ["DFT reaches this structure both by itself and after a learned potential has taken the relaxation's first steps. No distortion of lower symmetry was looked for, except any that an order of spins or orbitals brings, so the crystal may be unstable against one.", "The crystal's relaxation began in space group C2/m with 8 atoms in the primitive cell, and ended within 0.03 Å of the higher symmetry of space group Fmmm.", "The crystal lies 78 meV per atom above another structure of this formula, one built by analogy with a form of Pt₂CuB, in space group Cmcm. That structure has a formation energy of −0.348 eV per atom and 15.1 Å³ per atom, and is listed with 8 atoms in its primitive cell. On its own mesh of k-points, that structure's gap is zero in r²SCAN.", "No lower state came from starting with parallel spins.", "Its electrons could fill whole bands, but these overlap the next by at least 1.28 eV."]}, "run_times": {"relaxation_and_ground_state": ["The learned potential PET-MAD, first guess at the structure, which DFT may not use (8 atoms): 12 s on 4 vCPUs (AMD EPYC).", "Our DFT code, r²SCAN single point, 5 runs (8 atoms): from 20 s (80 k-points, spin-polarised) to 35 s (300 k-points, spin-polarised, light settings) on 4 vCPUs (Intel Xeon), summing to 2.2 min.", "Our DFT code, r²SCAN relaxation, 2 runs (8 atoms): 29 s (7×7×7 k-mesh, 9 steps) and 44 s (810 k-points, 8 steps) on 16 vCPUs (Intel Xeon).", "Our DFT code, r²SCAN relaxation (8 atoms, 5×5×5 k-mesh, 5 steps): 27 s on 4 vCPUs (Intel Xeon).", "Our DFT code, r²SCAN single point with band energies (8 atoms, 392 k-points, bands at 531 k-points): 27 s on 16 vCPUs (Intel Xeon).", "Our DFT code, r²SCAN single point with density of states (8 atoms, 6×6×6 k-mesh, 12×12×12 k-mesh for the density of states): 8 s on 16 vCPUs (AMD EPYC).", "Our DFT code, r²SCAN+SOC single point with density of states (8 atoms, 6×6×6 k-mesh, 12×12×12 k-mesh for the density of states): 83 s on 16 vCPUs (Intel Xeon).", "Together these used 62 vCPU-minutes."]}}